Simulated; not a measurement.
{"fragment": "SiH3Cl", "formula": "SiH3Cl", "covered_by": "Si*, 14 in the cell, or 14.4 a nm²", "face": "CsCl-type RuSi(110)", "about": "Part of a network of reactions for the thermal atomic layer deposition of RuSi on itself. The slab was cut from the crystal at rev-vdW-DF2's lattice (a = 2.931 Å), and is 6.3 Å thick, with its lowest 50% of atoms held and Ru and Si outermost. In rev-vdW-DF2 it had the lowest surface energy of 8 endings of 5 low-index faces that aren't polar, each in its smallest cell, at chemical potentials midway between those of the film's equilibria with its two neighbouring solids. In rev-vdW-DF2's tests of this slab with Cl, CO and an adatom, a finer k-mesh than the energies' moved an energy of adsorption by up to 0.03 eV (1.5%), a wider cell (where the site was the same) by 0.02 eV (1.1%), and more held layers by 0.04 eV (2.2%), where the percentages are of those energies' mean size. The film is taken to be this form of the crystal, though it may grow in another, or be amorphous.", "method": "Plane-wave PAW DFT in our DFT code. rev-vdW-DF2 made the structures and vibrations, from starts that learned potentials proposed, and r²SCAN+rVV10, optB88-vdW and RPBE are single points on those structures. optB88-vdW is close kin to rev-vdW-DF2, so their agreement shows little. RPBE has no dispersion, so it binds large fragments too weakly, to the slab and to each other. A star marks what is adsorbed. Energies are electronic, with no zero-point energy unless they say so. PET-MAD ran with D3 dispersion. The slab is Ru32Si32, with its lowest 32 atoms held, in a cell of 0.97 nm² by 27.5 Å, with a dipole correction. Its k-mesh is 2×2 shifted for structures and 3×3 for energies, which are extrapolated from a Gaussian smearing of 0.2 eV. Each energy had a search for lower electronic states. rev-vdW-DF2's also tested for a magnet, and the other methods have spin only where it found one. In a bond or a structure the slab's atoms are marked (s) and the layer's (l), and z is from the slab's highest atom under the layer alone. Atoms count as bonded within 1.22 times the sum of their covalent radii plus 0.1 Å, and hollows of different stacking aren't told apart. Wavenumbers are with the slab held still, so by the reduced mass the stretch of a bond to one of its atoms is too low, by up to about half where that atom is much the lighter. The layer is held still too, so the stretch of a heavy atom's bond to one of its light atoms can be several times too low. The layer serves as the surface. Its atoms stay near their places in the lowest arrangement found in which all touch the slab, and none of the slab's moves by over about 1.8 Å. Each energy is taken against that layer alone. Whatever the equation names is added to the whole layer. Whether such a layer would form, or last at a process's temperature, isn't tested here.", "the_layer_alone_in_rev-vdW-DF2": {"copies_by_their_bonds": {"Si to 1 Ru and 1 Si": 10, "Si to 2 Ru and 1 Si": 4}, "contacts_of_bonding_length_between_copies": {"Si–Si": 22}}, "known_errors": ["Against 9 binding energies of H, O and small molecules on Ru, Rh and Ir, derived from measurements, the mean absolute error was 0.33 eV (29% of the mean size) in rev-vdW-DF2, 0.49 (43%) in r²SCAN+rVV10, 0.33 (29%) in optB88-vdW and 0.29 (25%) in RPBE. In rev-vdW-DF2, all of them were too strong. RPBE's error is mostly that of NH₃ and two alkanes, which it binds too weakly or not at all. In rev-vdW-DF2, 7 differences between them of over 0.2 eV (0.61 on average) were 25% off, and 100% had the right sign. So rev-vdW-DF2 missed our pass mark (0.2 eV and 25%, with differences under 50% off and 85% right in sign). Trends between faces are barely tested. No measured case had a halogen, a precursor or a large ligand, or was on Mo or a compound.", "That check is of clean faces. Among spectators only two values were checked, water's binding among O on Ru and CO's barrier to burning among O on Rh (with 0.44 of a layer, against the measured 0.5), and the mean absolute error was 0.18 eV (20% of the mean size) in rev-vdW-DF2, 0.33 (37%) in r²SCAN+rVV10, 0.18 (21%) in optB88-vdW and 0.27 (30%) in RPBE. These are too few for a pass.", "A lower arrangement may exist. A fragment that is no step's reactant has seldom had such a start.", "Of 161 random states and tops on covered faces, a search twice as long from another seed found one lower by over 0.1 eV for 29 (18%), by 1.12 eV at most, and only a higher one for 25. It found one for 1 of the 2 that had none.", "In 14 random cases with no spin in the narrower cells, VASP's r²SCAN+rVV10 gave the saddles' heights over their two ends within 0.008 eV of this program's on average (1.0% of their mean size), and 0.04 eV at worst."], "search": "The learned potential PET-MAD relaxed 40 starts, and then 16 changes to the lowest. The starts brought the free molecule down onto the layer, so a lower form may lie behind a barrier. Another learned potential relaxed the lowest again, with more starts. DFT relaxed 5 of the proposed structures.", "reaction": "SiH3Cl(g) → SiH3Cl*", "its_energy_eV": {"covered": {"rev-vdW-DF2": -0.32, "r²SCAN+rVV10": -0.32, "optB88-vdW": -0.39, "RPBE": 0.14, "range": "0.53 eV, 181% of their mean size (0.07 eV without RPBE)", "signs": "differ, but only by RPBE's"}, "clean": {"rev-vdW-DF2": -1.68, "r²SCAN+rVV10": -1.9, "optB88-vdW": -1.5, "RPBE": -0.93}}, "rise_from_the_clean_face_eV": {"rev-vdW-DF2": 1.37, "r²SCAN+rVV10": 1.58, "optB88-vdW": 1.11, "RPBE": 1.07, "range": "0.51 eV, 40% of their mean size (0.47 eV without RPBE)", "signs": "agree"}, "in_rev-vdW-DF2": {"bonded": "no bond to the slab", "bonded_on_the_clean_face": "Si to 2 Ru; H to 1 Ru (×2)", "bonds_to_the_slab_Å": "none, and the nearest contact is 3.41 Å", "own_bonds_Å": {"Si1–H2": 1.49, "Si1–H3": 1.49, "Si1–H4": 1.49, "Si1–Cl5": 2.08}, "bader_charge_e": -0.04, "bader_charges_e": {"Si1": 2.68, "H2": -0.65, "H3": -0.65, "H4": -0.65, "Cl5": -0.77}, "work_function_eV": {"the_layer_alone": 4.31, "with_it": 4.25}, "wavenumbers_cm-1": "18 26 35 48 77 141 509 630 632 904 910 921 2169 2183 2189", "structure_Å": "Si1 0.00 0.00 5.82; H2 0.87 1.09 5.29; H3 0.26 -1.28 5.11; H4 0.20 -0.16 7.28; Cl5 -1.99 0.53 5.52"}, "notes": ["SiH3Cl* is bound differently on the clean face (Si to 2 Ru; H to 1 Ru (×2)), so the two faces' values are of unlike states."], "doubts": ["Some of these results are doubtful; see the notes after them."], "notes_on_the_results": {"doubts": ["In rev-vdW-DF2 1 of 2 starts of SiH3Cl* on the clean face didn't stay as they were. The lowest of those became SiH2Cl* + H*, 0.56 eV above the given state, which may be short-lived.", "On PET-MAD 25 of 40 starts of SiH3Cl* on the clean face broke up, so it may split as it lands. Its state is only the lowest that stayed whole."]}, "run_times": ["a search for a fragment's layers with the learned potential PET-MAD (84 atoms): 1,604 s on 16 vCPUs (AMD EPYC).", "anneals by molecular dynamics, and relaxations with a learned potential, and not DFT (78 atoms): 102 s on one shared H100.", "relaxations with a learned potential, and not DFT, 2 runs (78 to 83 atoms): 2 to 6 s each on one shared H100.", "rev-vdW-DF2 relaxation of a slab in our DFT code, 9 runs (78 to 83 atoms): 53 to 525 s each on 16 vCPUs (AMD EPYC, Intel Xeon).", "rev-vdW-DF2 single point on a slab in our DFT code, with a search for lower electronic states, 4 runs (78 to 83 atoms): 35 to 256 s each on 16 vCPUs (AMD EPYC, Intel Xeon).", "a search for a fragment's poses with the learned potential PET-MAD (83 atoms): 165 s on 16 vCPUs (AMD EPYC).", "r²SCAN+rVV10 single point on a slab in our DFT code, with a search for lower electronic states, 2 runs (78 to 83 atoms): 134 to 283 s each on 16 vCPUs (AMD EPYC, Intel Xeon).", "optB88-vdW single point on a slab in our DFT code, with a search for lower electronic states, 2 runs (78 to 83 atoms): 30 to 36 s each on 16 vCPUs (AMD EPYC).", "RPBE single point on a slab in our DFT code, with a search for lower electronic states, 2 runs (78 to 83 atoms): 29 to 32 s each on 16 vCPUs (AMD EPYC).", "rev-vdW-DF2 force constants of an adsorbate by finite differences in our DFT code (83 atoms): 505 s on 16 vCPUs (Intel Xeon)."]}